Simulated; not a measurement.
{"formula": "C12H12CoN8", "space_group": "P2_1/c", "property": "electric field gradients and quadrupole couplings", "method": {"name": "r²SCAN+rVV10", "program": "dft", "known_error": "In our tests on 74 crystals, none a known magnet or with a U, 83 quadrupole couplings lay typically 10% from the measured ones, but small ones can be far off, and in four salts with nearly degenerate d orbitals Fe's Mössbauer splittings were mostly 1.6 to 3 times too large."}, "notes": ["The gradients are for atoms at rest. Vzz is the tensor's principal value of largest size. A coupling is the size of eQVzz/h, for the isotope's tabulated quadrupole moment Q (Stone, IAEA, INDC(NDS)-0833, 2021). A site's number counts its element's sites in the structure's order.", "The gradients are those of the magnetic state, whose order, uneven filling of the orbitals or slight distortion can give a site a gradient or an asymmetry that the structure's symmetry forbids. Where it makes a site's atoms differ, the largest is given. An NQR line leaves out the hyperfine field of that order, which would split it.", "Our tests had no ²H, and no ¹⁴N in a molecule. Where water or a CH₃, NH₃ or NH₄ group turns, a measured coupling is an average, and can be far smaller.", "The remaining notes are on the crystal's structure and ground state.", "r²SCAN makes azides too stable beside N₂. So an azide can seem stable though the real one would release energy by giving off N₂.", "Without a U, the gap in r²SCAN+rVV10 of a compound with moments on an open d shell can be several times too narrow.", "r²SCAN+rVV10 can choose the wrong magnetic order, or give one to a crystal that really has none."], "caution": "The crystal's structure or ground state is in some doubt; see the notes after the results.", "values": {"sites": {"Co": {"Vzz_1e21_V_per_m2": 10.4, "asymmetry": 0.57, "Vzz_axis": "at 57° to its shortest bond (to N)", "isotope": "59Co", "quadrupole_coupling_size_MHz": 106, "highest_NQR_line_MHz": 21.9}, "C1": {"Vzz_1e21_V_per_m2": -2.92, "asymmetry": 0.41}, "C2": {"Vzz_1e21_V_per_m2": 2.37, "asymmetry": 0.18}, "C3": {"Vzz_1e21_V_per_m2": 2.42, "asymmetry": 0.2}, "C4": {"Vzz_1e21_V_per_m2": 2.81, "asymmetry": 0.06}, "C5": {"Vzz_1e21_V_per_m2": 2.98, "asymmetry": 0.05}, "C6": {"Vzz_1e21_V_per_m2": 2.37, "asymmetry": 0.42}, "N1": {"Vzz_1e21_V_per_m2": 4.1, "asymmetry": 0.29, "isotope": "14N", "quadrupole_coupling_size_MHz": 2.03, "highest_NQR_line_MHz": 1.67}, "N2": {"Vzz_1e21_V_per_m2": -1.02, "asymmetry": 0.27, "isotope": "14N", "quadrupole_coupling_size_MHz": 0.502, "highest_NQR_line_MHz": 0.411}, "N3": {"Vzz_1e21_V_per_m2": 4.62, "asymmetry": 0.09, "isotope": "14N", "quadrupole_coupling_size_MHz": 2.28, "highest_NQR_line_MHz": 1.76}, "N4": {"Vzz_1e21_V_per_m2": -6.5, "asymmetry": 0.36, "isotope": "14N", "quadrupole_coupling_size_MHz": 3.21, "highest_NQR_line_MHz": 2.69}, "H1": {"Vzz_1e21_V_per_m2": 3.31, "asymmetry": 0.12, "isotope": "2H", "quadrupole_coupling_size_MHz": 0.229, "highest_NQR_line_MHz": 0.178}, "H2": {"Vzz_1e21_V_per_m2": 3.42, "asymmetry": 0.11, "isotope": "2H", "quadrupole_coupling_size_MHz": 0.237, "highest_NQR_line_MHz": 0.184}, "H3": {"Vzz_1e21_V_per_m2": 2.89, "asymmetry": 0.07, "isotope": "2H", "quadrupole_coupling_size_MHz": 0.2, "highest_NQR_line_MHz": 0.153}, "H4": {"Vzz_1e21_V_per_m2": 2.8, "asymmetry": 0.06, "isotope": "2H", "quadrupole_coupling_size_MHz": 0.194, "highest_NQR_line_MHz": 0.148}, "H5": {"Vzz_1e21_V_per_m2": 2.87, "asymmetry": 0.07, "isotope": "2H", "quadrupole_coupling_size_MHz": 0.198, "highest_NQR_line_MHz": 0.152}, "H6": {"Vzz_1e21_V_per_m2": 2.87, "asymmetry": 0.08, "isotope": "2H", "quadrupole_coupling_size_MHz": 0.198, "highest_NQR_line_MHz": 0.152}}}, "structure": {"cell": {"a": 11.392, "b": 5.379, "c": 10.294, "beta": 108.43}, "sites": [["Co", "2a", 0, 0, 0], ["C", "4e", 0.2596, 0.171, 0.1946], ["C", "4e", 0.291, 0.1755, 0.8093], ["C", "4e", 0.325, 0.5505, 0.7007], ["C", "4e", 0.385, 0.2583, 0.4272], ["C", "4e", 0.4191, 0.6146, 0.8188], ["C", "4e", 0.4509, 0.0357, 0.4365], ["N", "4e", 0.0507, 0.7234, 0.675], ["N", "4e", 0.073, 0.7327, 0.7938], ["N", "4e", 0.0994, 0.7452, 0.4136], ["N", "4e", 0.1622, 0.2366, 0.0747], ["H", "4e", 0.1318, 0.0864, 0.5802], ["H", "4e", 0.1912, 0.2307, -0.0093], ["H", "4e", 0.2441, -0.0008, 0.8052], ["H", "4e", 0.301, 0.6738, 0.6127], ["H", "4e", 0.4074, 0.114, 0.0128], ["H", "4e", 0.4678, 0.7869, 0.8175]], "relaxed_in": "r²SCAN+rVV10", "starting_structure": "a measured one from the Crystallography Open Database"}, "ground_state": {"method": "r²SCAN+rVV10", "program": "dft", "energy_above_hull_meV_per_atom": 241, "magnetic_order": "antiferromagnetic"}, "notes_on_the_results": {"notes": ["By Löwdin's projections, Co's d orbitals hold 7.30 electrons, and dxy + dx²−y² − (dxz + dyz)/2 − dz² is +0.40, with z along the axis of Vzz. These counts move charge from anions to cations, so they compare only between sites with like neighbours, and to about 0.03 electron. A positive imbalance makes Vzz more positive, but uneven p orbitals, which aren't counted, often outweigh it.", "The remaining notes are on the crystal's structure and ground state.", "Its volume ends 6% smaller than in the measured structure from which it began.", "Against the structure on which the magnetic orders were first compared, the lowest one's relaxation strains the crystal by up to 1.3% and shifts atoms by up to 0.09 Å."]}, "run_times": {"this_property": ["r²SCAN+rVV10 single point with electric field gradients (132 atoms, 40 k-points, spin-polarised): 5.4 min on 16 vCPUs (AMD EPYC).", "r²SCAN+rVV10 single point (132 atoms, 40 k-points, spin-polarised): 5.2 min on 16 vCPUs (AMD EPYC).", "Together these used 2.8 vCPU-hours."]}}